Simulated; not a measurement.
{"formula": "Cr3Pd13", "space_group": "Amm2", "property": "magnetic ground state among collinear orders", "method": {"name": "r²SCAN", "program": "dft", "known_error": "On metals of V to Ni other than oxides and halides in our tests, it told rightly whether a magnet has a net moment or is an antiferromagnet in 82 of 96, made strong magnets' net moments 14% too large on average, and gave moments to 13 of 22 that have no magnetic order. Its competing phases and elements may have used any of our builds. Put on one zero, their energies agreed within 0.13 meV per atom in nine of ten, but about one magnetic run in fifty ended in another state."}, "notes": ["The moments are spins alone, and a site's is that within a sphere whose radius is about 0.4 of its atom's shortest bond.", "A label such as Cr1 counts that element's sites, in the structure's order.", "r²SCAN puts the magnetic metals Cr, Fe and Co too low in energy beside many of their compounds, so one that has been made can seem unstable, most of all where that element is among its competing phases.", "Plain r²SCAN's moments in the antiferromagnetic metals that we tested were about right where the measured ones are large, but 1 to 2 μB too high where those are about 2 μB or less. Plain r²SCAN also gives moments, small or large, to many metals that have no magnetic order."], "caution": "Some of these results are doubtful; see the notes after them.", "values": {"magnetic_order": "antiferromagnetic", "kind_of_order_is_decided_in_this_method": true, "net_moment_μB_per_formula_unit": 0.0, "site_moments_μB": {"Cr1": [3.26, -3.26], "Cr2": [3.26, -3.26], "Pd1": [0.06, -0.06], "Pd4": [0.04, -0.04], "Pd5": [0.04, -0.04]}, "list_of_orders": [{"order": "the ground state's order (spins opposed in all of the Cr1–Cr2 pairs at 2.99 Å, all of the Cr2–Cr2 pairs at 3.79 Å and all of the Cr1–Cr2 pairs at 4.66 Å)", "energy_meV_per_magnetic_atom": -112}, {"order": "spins opposed in half of the Cr1–Cr2 pairs at 2.99 Å, all of the Cr2–Cr2 pairs at 3.79 Å and half of the Cr1–Cr2 pairs at 4.66 Å", "energy_meV_per_magnetic_atom": -86}, {"order": "spins opposed in all of the Cr1–Cr2 pairs at 2.99 Å, none of the Cr2–Cr2 pairs at 3.79 Å and half of the Cr1–Cr2 pairs at 4.66 Å", "energy_meV_per_magnetic_atom": -68}, {"order": "parallel spins", "energy_meV_per_magnetic_atom": 0}]}, "structure": {"cell": {"a": 7.823, "b": 7.673, "c": 7.871}, "sites": [["Cr", "2a", 0, 0, 0], ["Cr", "4c", 0.254, 0, 0.2647], ["Pd", "2a", 0, 0, 0.5091], ["Pd", "2b", 0.5, 0, 0.0128], ["Pd", "2b", 0.5, 0, 0.5118], ["Pd", "4c", 0.2465, 0, 0.7593], ["Pd", "4d", 0, 0.2387, 0.2567], ["Pd", "4e", 0.5, 0.2458, 0.2617], ["Pd", "8f", 0.2464, 0.2444, 0.0111]], "relaxed_in": "r²SCAN", "starting_structure": "a calculated one from the Alexandria database"}, "ground_state": {"method": "r²SCAN", "program": "dft", "energy_above_hull_meV_per_atom": 11}, "notes_on_the_results": {"notes": ["By their coarse meshes of k-points, the list's energies can be several meV off.", "Spins are opposed in all of the Cr1–Cr2 pairs at 2.88 Å and in all of the Cr2–Cr2 pairs at 3.85 Å. The spins form alternating (100) layers, 2.0 to 3.8 Å apart.", "This is the lowest state found from 13 collinear starts. The list's distances and energies, per Cr, are from rougher runs with fewer k-points, on the structure relaxed from parallel spins. With the two compared states relaxed and with the full k-points, this state lies 123 meV per Cr below parallel spins. The list leaves out further states, from −58 up."]}}